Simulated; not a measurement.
{"series": "Ions by the loss of Br from CH₃₋ₙBrₙ, in the gas", "what_changes": "the number of H ligands that Br replaces, n", "about": "These values are gathered from the members' own records, and the series may have further members that aren't given here. A pair of members is compared in the methods that have both. The methods disagree on it if two put it in opposite orders, each by more than any stated margin, and it's otherwise too close to tell if one is within that margin. Signs are counted likewise. A percentage is null where the mean size is within the margin. Agreement between methods doesn't show that they're right.", "quantities": [{"quantity": "the threshold at 0 K of dissociative attachment, with the electron on what is lost, in eV", "methods_and_checks": ["A threshold is the least energy that an electron has to bring for the parts at rest, with no barrier or resonance calculated, and a negative one means that the step gives out energy. Single points in PySCF, in a triple-zeta basis with diffuse functions (quadruple zeta for CCSD(T)), on ωB97X-D3(BJ) structures, with a shared spin–orbit shift and, unless the value is vertical, zero-point energy. A member may never have been made. Each ion has the lowest form that any start reached. Other isomers weren't searched for, and may lie lower. Thresholds of attachment aren't checked against measurements."], "members": [{"member": "e⁻ + CH2Br → CH2 + Br⁻", "ωB97M-V": 0.12, "PBE0-D3(BJ)": 0.2, "r²SCAN-D4": 0.07, "B2GP-PLYP-D3(BJ)": 0.09, "CCSD(T)": 0.08}, {"member": "e⁻ + CHBr2 → CHBr + Br⁻", "note": "The methods disagree on the spin of CHBr: the triplet is lower in PBE0-D3(BJ), by up to 0.05 eV. The relaxed CHBr is taken as the singlet in every method. In the reference determinant of CCSD(T), CHBr is a mixture of spins (⟨S²⟩ is 0.43, against 0.00 for a pure singlet), which makes CCSD(T) less sure.", "ωB97M-V": -0.33, "PBE0-D3(BJ)": 0.02, "r²SCAN-D4": -0.17, "B2GP-PLYP-D3(BJ)": -0.19, "CCSD(T)": -0.32}, {"member": "e⁻ + CBr3 → CBr2 + Br⁻", "ωB97M-V": -1.0, "PBE0-D3(BJ)": -0.74, "r²SCAN-D4": -0.85, "B2GP-PLYP-D3(BJ)": -0.87, "CCSD(T)": -1.04}], "agreement": {"margin": 0.05, "all methods": {"on_each_member's_sign": {"agree": 2, "disagree": 0, "too_close_to_tell": 1}, "on_each_pair's_order": {"agree": 3, "disagree": 0}}, "PBE0-D3(BJ) against ωB97M-V": {"on_each_member's_sign": {"agree": 2, "disagree": 0, "too_close_to_tell": 1}, "on_each_pair's_order": {"agree": 3, "disagree": 0}, "mean_difference": 0.23, "mean_absolute_difference_as_percent_of_the_mean_size": 47.6, "mean_absolute_difference_in_changes_between_members_as_percent_of_their_mean_size": 24.1}, "r²SCAN-D4 against ωB97M-V": {"on_each_member's_sign": {"agree": 3, "disagree": 0}, "on_each_pair's_order": {"agree": 3, "disagree": 0}, "mean_difference": 0.0867, "mean_absolute_difference_as_percent_of_the_mean_size": 24.8, "mean_absolute_difference_in_changes_between_members_as_percent_of_their_mean_size": 18.7}, "B2GP-PLYP-D3(BJ) against ωB97M-V": {"on_each_member's_sign": {"agree": 3, "disagree": 0}, "on_each_pair's_order": {"agree": 3, "disagree": 0}, "mean_difference": 0.08, "mean_absolute_difference_as_percent_of_the_mean_size": 20.7, "mean_absolute_difference_in_changes_between_members_as_percent_of_their_mean_size": 15.2}, "CCSD(T) against ωB97M-V": {"on_each_member's_sign": {"agree": 3, "disagree": 0}, "on_each_pair's_order": {"agree": 3, "disagree": 0}, "mean_difference": -0.0233, "mean_absolute_difference_as_percent_of_the_mean_size": 6.2, "mean_absolute_difference_in_changes_between_members_as_percent_of_their_mean_size": 4.5}}}, {"quantity": "the threshold at 0 K of dissociative ionisation, in eV", "methods_and_checks": ["A threshold is the least energy that an electron has to bring for the parts at rest, with no barrier or resonance calculated, and a negative one means that the step gives out energy. Single points in PySCF, in a triple-zeta basis with diffuse functions (quadruple zeta for CCSD(T)), on ωB97X-D3(BJ) structures, with a shared spin–orbit shift and, unless the value is vertical, zero-point energy. A member may never have been made. Each ion has the lowest form that any start reached. Other isomers weren't searched for, and may lie lower. The check that follows covers only the members that are marked as within it. On 16 measured thresholds of dissociative ionisation (of halomethanes, three hydrides and three carbonyls), ωB97M-V is off by a mean of 0.25 eV (2.1%), which passes the limit of 3% that was set beforehand, as do its trends."], "members": [{"member": "e⁻ + CH2Br → CH2⁺ + Br + 2 e⁻", "ωB97M-V": 13.63, "PBE0-D3(BJ)": 13.94, "r²SCAN-D4": 14.0, "B2GP-PLYP-D3(BJ)": 13.58, "CCSD(T)": 13.68}, {"member": "e⁻ + CHBr2 → CHBr⁺ + Br + 2 e⁻", "ωB97M-V": 11.9, "PBE0-D3(BJ)": 12.11, "r²SCAN-D4": 12.09, "B2GP-PLYP-D3(BJ)": 11.88, "CCSD(T)": 11.88}, {"member": "e⁻ + CBr3 → CBr2⁺ + Br + 2 e⁻", "ωB97M-V": 11.04, "PBE0-D3(BJ)": 11.15, "r²SCAN-D4": 11.05, "B2GP-PLYP-D3(BJ)": 11.01, "CCSD(T)": 11.06}], "agreement": {"margin": 0.05, "all methods": {"on_each_member's_sign": {"agree": 3, "disagree": 0}, "on_each_pair's_order": {"agree": 3, "disagree": 0}}, "PBE0-D3(BJ) against ωB97M-V": {"on_each_member's_sign": {"agree": 3, "disagree": 0}, "on_each_pair's_order": {"agree": 3, "disagree": 0}, "mean_difference": 0.21, "mean_absolute_difference_as_percent_of_the_mean_size": 1.7, "mean_absolute_difference_in_changes_between_members_as_percent_of_their_mean_size": 7.7}, "r²SCAN-D4 against ωB97M-V": {"on_each_member's_sign": {"agree": 3, "disagree": 0}, "on_each_pair's_order": {"agree": 3, "disagree": 0}, "mean_difference": 0.19, "mean_absolute_difference_as_percent_of_the_mean_size": 1.6, "mean_absolute_difference_in_changes_between_members_as_percent_of_their_mean_size": 13.9}, "B2GP-PLYP-D3(BJ) against ωB97M-V": {"on_each_member's_sign": {"agree": 3, "disagree": 0}, "on_each_pair's_order": {"agree": 3, "disagree": 0}, "mean_difference": -0.0333, "mean_absolute_difference_as_percent_of_the_mean_size": 0.3, "mean_absolute_difference_in_changes_between_members_as_percent_of_their_mean_size": 1.2}, "CCSD(T) against ωB97M-V": {"on_each_member's_sign": {"agree": 3, "disagree": 0}, "on_each_pair's_order": {"agree": 3, "disagree": 0}, "mean_difference": 0.0167, "mean_absolute_difference_as_percent_of_the_mean_size": 0.2, "mean_absolute_difference_in_changes_between_members_as_percent_of_their_mean_size": 2.7}}}, {"quantity": "the threshold at 0 K of dissociative attachment, with the electron on what remains, in eV", "methods_and_checks": ["A threshold is the least energy that an electron has to bring for the parts at rest, with no barrier or resonance calculated, and a negative one means that the step gives out energy. Single points in PySCF, in a triple-zeta basis with diffuse functions (quadruple zeta for CCSD(T)), on ωB97X-D3(BJ) structures, with a shared spin–orbit shift and, unless the value is vertical, zero-point energy. A member may never have been made. Each ion has the lowest form that any start reached. Other isomers weren't searched for, and may lie lower. Thresholds of attachment aren't checked against measurements."], "members": [{"member": "e⁻ + CH2Br → CH2⁻ + Br", "ωB97M-V": 2.7, "PBE0-D3(BJ)": 2.91, "r²SCAN-D4": 2.87, "B2GP-PLYP-D3(BJ)": 2.77, "CCSD(T)": 2.7}, {"member": "e⁻ + CHBr2 → CHBr⁻ + Br", "ωB97M-V": 1.48, "PBE0-D3(BJ)": 1.69, "r²SCAN-D4": 1.63, "B2GP-PLYP-D3(BJ)": 1.56, "CCSD(T)": 1.47}, {"member": "e⁻ + CBr3 → CBr2⁻ + Br", "ωB97M-V": 0.35, "PBE0-D3(BJ)": 0.51, "r²SCAN-D4": 0.38, "B2GP-PLYP-D3(BJ)": 0.41, "CCSD(T)": 0.3}], "agreement": {"margin": 0.05, "all methods": {"on_each_member's_sign": {"agree": 3, "disagree": 0}, "on_each_pair's_order": {"agree": 3, "disagree": 0}}, "PBE0-D3(BJ) against ωB97M-V": {"on_each_member's_sign": {"agree": 3, "disagree": 0}, "on_each_pair's_order": {"agree": 3, "disagree": 0}, "mean_difference": 0.193, "mean_absolute_difference_as_percent_of_the_mean_size": 12.8, "mean_absolute_difference_in_changes_between_members_as_percent_of_their_mean_size": 2.1}, "r²SCAN-D4 against ωB97M-V": {"on_each_member's_sign": {"agree": 3, "disagree": 0}, "on_each_pair's_order": {"agree": 3, "disagree": 0}, "mean_difference": 0.117, "mean_absolute_difference_as_percent_of_the_mean_size": 7.7, "mean_absolute_difference_in_changes_between_members_as_percent_of_their_mean_size": 6.0}, "B2GP-PLYP-D3(BJ) against ωB97M-V": {"on_each_member's_sign": {"agree": 3, "disagree": 0}, "on_each_pair's_order": {"agree": 3, "disagree": 0}, "mean_difference": 0.07, "mean_absolute_difference_as_percent_of_the_mean_size": 4.6, "mean_absolute_difference_in_changes_between_members_as_percent_of_their_mean_size": 0.9}, "CCSD(T) against ωB97M-V": {"on_each_member's_sign": {"agree": 3, "disagree": 0}, "on_each_pair's_order": {"agree": 3, "disagree": 0}, "mean_difference": -0.02, "mean_absolute_difference_as_percent_of_the_mean_size": 1.3, "mean_absolute_difference_in_changes_between_members_as_percent_of_their_mean_size": 2.1}}}]}